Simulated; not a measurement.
{"formula": "BaAl(BO3)F2", "space_group": "P-62c", "property": "vacancy", "of": {"defect": "O vacancy", "charge": 0}, "method": {"name": "r²SCAN supercell, relaxed in a fixed cell", "program": "dft", "known_error": "In 25 pure metals the vacancy's energy was 0.3 eV from the measured one on average and up to 1.1 eV off, and O's in twelve oxides 0.8 eV and up to 1.9; no alloy or metallic compound was checked, and of magnetic compounds only two oxides, whose O vacancies were 0.3 and 0.9 eV too high."}, "notes": ["It is in a supercell of 112 atoms that repeats every 10.6 Å.", "In the compound the chemical potential of O is at most its element's, and wherever it is lower, the vacancy costs less by as much.", "Only the neutral defect was calculated, though in a crystal with a gap a charged one may cost less.", "The remaining notes are on the crystal's structure and ground state.", "The gap in r²SCAN is typically 20 to 30% too narrow, by our tests."], "structure": {"cell": {"a": 4.887, "c": 9.373}, "sites": [["Ba", "2a", 0, 0, 0], ["Al", "2c", "1/3", "2/3", 0.25], ["B", "2d", "2/3", "1/3", 0.25], ["O", "6h", 0.3829, 0.0555, 0.25], ["F", "4f", "1/3", "2/3", 0.0538]], "relaxed_in": "r²SCAN", "starting_structure": "a measured one from the Crystallography Open Database"}, "values": {"formation_energy_with_its_atom_put_in_its_element_eV": 6.48, "the_same_with_no_atom_moved_eV": 7.09, "element_as": "O₂ molecules", "change_of_net_moment_muB": 0.0}, "ground_state": {"method": "r²SCAN", "program": "dft", "energy_above_hull_meV_per_atom": 0, "magnetic_order": "none"}, "notes_on_the_results": {"notes": ["Relaxing moves the nearest atom, B, by 0.24 Å inwards. The distances that shorten by 0.4 Å or more, to under 3.6 Å, are 1 Al–B from 2.82 to 2.30 Å and 1 Al–O from 4.08 to 3.50 Å.", "The crystal's gap in r²SCAN is 7.20 eV, and the vacancy leaves 2.0 electrons in it, about 2.1 eV above the valence band. Its empty levels lie down to about 0.2 eV under the conduction band.", "A learned potential (PET-OMat) gave DFT its first guess, and found no other low minimum by pushing the atoms around this vacancy. From the undistorted crystal, DFT reached the same energy.", "The remaining notes are on the crystal's structure and ground state.", "The crystal's relaxation began in space group P-6 with 16 atoms in the primitive cell, and ended within 0.03 Å of the higher symmetry of space group P-62c."]}, "run_times": {"this_property": ["The learned potential PET-OMat, relaxations of a supercell with a vacancy (111 atoms, 1 defect position): 1.7 min on 16 vCPUs (Intel Xeon).", "r²SCAN relaxation in a fixed cell, 3 runs (8 k-points): from 49 s (111 atoms, 5 steps) to 69 s (111 atoms, 10 steps) on 16 vCPUs (AMD EPYC), summing to 3.0 min.", "r²SCAN single point, 6 runs (111 atoms): from 29 s (8 k-points) to 65 s (8 k-points, spin-polarised) on 16 vCPUs (AMD EPYC), summing to 5.0 min.", "r²SCAN single point, 2 runs (16 atoms): 16 s (56 k-points) and 21 s (84 k-points) on 4 vCPUs (AMD EPYC).", "Together these used 2.6 vCPU-hours.", "Its runs, timed or not, include those on the perfect crystal, but not any shared ones behind its element's energy."]}}